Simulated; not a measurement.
{"material": "Cu₃Se₂ on Si(110)", "family": "metallic compounds on silicon and germanium", "design": {"semiconductor": "Si", "face": "(110)", "contact": "Cu3Se2"}, "name": "Cu₃Se₂ on Si(110)", "semiconductor": "Si", "semiconductor_face": "(110)", "contact": "Cu3Se2", "contact_structure": "relaxed from COD 9009856", "contact_space_group": "P-42_1m", "spin": "none, so any magnetic order is left out", "terminating_element": null, "segregated_element": null, "method": "Periodic cells of alternating semiconductor and contact, each with two interfaces and its own orientation of the contact, which takes the strain. The learned potential PET-MAD chose each cell's endings and arrangement. Our DFT code then relaxed all but the semiconductor's middle in r²SCAN (PAW, 480 eV). A barrier joins r²SCAN's Fermi level to the bulk's HSE06 band edges through the electrostatic potential in that middle, with spin–orbit coupling in the valence edge. It and the interface energy are means of the cell's two interfaces. The interface energy is against the bulk semiconductor and the strained contact, whose strain energy is the learned potential's, at the chemical potentials given, and against the pure element for any added atoms. A relaxation has settled once its forces are under 0.12 eV/Å and the next step promises under 0.03 eV, or once they are under 0.35 eV/Å and two steps have gained under 0.03 eV.", "check_against_measurements": {"summary": "This method failed its comparison with measurements on such contacts. Against published barriers of 12 compound contacts on Si and Ge, half of them sputtered nitrides and most with one reading, it was 0.30 eV off (root mean square). The difference between two contacts was 0.36 eV off, which is worse than the 0.26 eV of predicting none, and had the right sign in only 7 of 18 pairs that differ by 0.2 eV or more. Three of the nitrides, including the worst miss, had an amorphous layer at the interface, which the calculation lacks, but it fails without them too. SiGe and interface energies are unchecked. So these values are this method's, and aren't known to be a real contact's.", "properties": {}}, "notes": ["with one cell, the barrier is that of the arrangement found, and another search could give a different one", "every interface is clean and at 0 K; the search lets the outer 3 to 4 Å of each crystal mix, which for a reactive metal can take up most or all of the contact, as that may be only 11 Å thick", "the search is short and can miss the lowest arrangement, and the barriers have no image lowering or band bending", "the k-mesh is shifted to leave out the zone's centre, so states at a band's very edge aren't sampled; a negative barrier means that the Fermi level lies in the band, and its size is rough", "VASP supplied the band edges' small steps from the k-mesh to the true extrema, and the spin–orbit shift"], "electron_barrier_eV": 0.39, "hole_barrier_eV": 0.73, "hse06_band_gap_eV": 1.12, "interface_energy_J_per_m2": 0.42, "values_are": "means over the cells", "cells_without_a_result": 0, "barrier_standard_error_eV": 0.14, "barrier_standard_error_is": "from the 0.14 eV by which such a contact's cells usually scatter", "chemical_potentials_against_the_elements_eV": {"Si": 0.0, "Cu": -0.16, "Se": -0.24}, "cells": [{"contact_face": "(100)", "contact_strains_percent": [2.6, -0.7], "area_angstrom2": 83.7, "formula": "Cu45Se36Si104", "electron_barrier_eV": 0.39, "hole_barrier_eV": 0.73, "interface_energy_J_per_m2": 0.42, "rough_electron_barriers_at_the_semiconductors_upper_and_lower_faces_from_the_field_in_its_middle_eV": [0.46, 0.33], "k_mesh": [4, 4, 1], "largest_force_eV_per_angstrom": 0.036, "relaxation_settled": true, "thickest_mixed_layer_angstrom": 0.0, "contact_atoms": 81, "contact_atoms_over_3.6_angstrom_from_the_semiconductors": 65, "structure_from_the_learned_potential": {"lattice_angstrom": [[7.693, 0.0, 0.0], [0.0, 10.879, 0.0], [-2.787, 2.977, 42.794]], "species": ["Se", "Se", "Se", "Cu", "Cu", "Cu", "Cu", "Cu", "Cu", "Cu", "Cu", "Cu", "Se", "Se", "Se", "Se", "Se", "Se", "Si", "Si", "Si", "Si", "Si", "Si", "Si", "Si", "Si", "Si", "Si", "Si", "Si", "Si", "Si", "Si", "Si", "Si", "Si", "Si", "Si", "Si", "Si", "Si", "Si", "Si", "Si", "Si", "Si", "Si", "Si", "Si", "Si", "Si", "Si", "Si", "Si", "Si", "Si", "Si", "Si", "Si", "Si", "Si", "Si", "Si", "Si", "Si", "Si", "Si", "Si", "Si", "Si", "Si", "Si", "Si", "Si", "Si", "Si", "Si", "Si", "Si", "Si", "Si", "Si", "Si", "Si", "Si", "Si", "Si", "Si", "Si", "Si", "Si", "Si", "Si", "Si", "Si", "Si", "Si", "Si", "Si", "Si", "Si", "Si", "Si", "Si", "Si", "Si", "Si", "Si", "Si", "Si", "Si", "Si", "Si", "Si", "Si", "Si", "Si", "Si", "Si", "Si", "Si", "Se", "Se", "Se", "Se", "Cu", "Se", "Se", "Cu", "Cu", "Cu", "Cu", "Cu", "Cu", "Cu", "Cu", "Se", "Se", "Se", "Se", "Se", "Se", "Cu", "Cu", "Cu", "Cu", "Cu", "Cu", "Cu", "Cu", "Cu", "Se", "Se", "Se", "Se", "Se", "Se", "Cu", "Cu", "Cu", "Cu", "Cu", "Cu", "Cu", "Cu", "Cu", "Se", "Se", "Se", "Se", "Se", "Se", "Cu", "Cu", "Cu", "Cu", "Cu", "Cu", "Cu", "Cu", "Cu", "Se", "Se", "Se"], "cartesian_positions_angstrom": [[7.092, 0.946, -16.712], [1.968, 8.187, -16.621], [4.512, 4.617, -16.528], [6.424, 6.065, -16.215], [1.301, 2.395, -16.262], [3.873, 9.61, -16.02], [7.569, 8.209, -15.317], [5.053, 0.868, -15.257], [2.51, 4.404, -15.072], [1.908, 9.311, -14.507], [0.008, 1.394, -14.364], [5.16, 4.962, -14.253], [5.754, 2.646, -13.779], [2.09, 2.385, -13.772], [7.486, 9.983, -13.652], [3.778, 10.378, -13.578], [2.992, 6.034, -13.018], [6.831, 6.16, -12.988], [4.12, 9.216, -11.645], [1.683, 3.06, -11.625], [5.53, 3.047, -11.554], [0.251, 9.197, -11.552], [2.238, 7.849, -11.504], [6.06, 7.84, -11.444], [7.418, 4.408, -11.419], [3.567, 4.393, -11.395], [1.919, 1.39, -9.853], [3.875, 10.836, -9.829], [5.763, 1.372, -9.821], [0.036, 10.857, -9.807], [1.945, 6.819, -9.439], [5.774, 6.782, -9.408], [0.01, 5.499, -9.406], [3.832, 5.486, -9.387], [1.947, 2.63, -7.773], [5.794, 2.64, -7.764], [3.837, 9.624, -7.75], [7.683, 9.62, -7.746], [5.757, 8.269, -7.635], [1.914, 8.274, -7.639], [0.03, 3.992, -7.647], [3.865, 3.986, -7.632], [5.775, 6.812, -5.772], [5.775, 1.358, -5.781], [1.926, 6.813, -5.776], [1.927, 1.358, -5.784], [0.002, 0.017, -5.77], [0.006, 5.431, -5.77], [3.848, 0.018, -5.772], [3.851, 5.433, -5.765], [0.0, 9.519, -3.846], [0.0, 4.08, -3.846], [3.846, 9.519, -3.846], [3.846, 4.08, -3.846], [1.923, 2.72, -3.846], [1.923, 8.159, -3.846], [5.77, 2.72, -3.846], [5.77, 8.159, -3.846], [1.923, 1.36, -1.923], [1.923, 6.8, -1.923], [5.77, 1.36, -1.923], [5.77, 6.8, -1.923], [3.846, 5.44, -1.923], [3.846, 0.0, -1.923], [0.0, 5.44, -1.923], [0.0, 0.0, -1.923], [3.846, 4.08, 0.0], [3.846, 9.519, 0.0], [0.0, 4.08, 0.0], [0.0, 9.519, 0.0], [5.77, 8.159, 0.0], [5.77, 2.72, 0.0], [1.923, 8.159, 0.0], [1.923, 2.72, 0.0], [5.77, 6.8, 1.923], [5.77, 1.36, 1.923], [1.923, 6.8, 1.923], [1.923, 1.36, 1.923], [0.0, 0.0, 1.923], [0.0, 5.44, 1.923], [3.846, 0.0, 1.923], [3.846, 5.44, 1.923], [0.0, 9.519, 3.846], [0.0, 4.08, 3.846], [3.846, 9.519, 3.846], [3.846, 4.08, 3.846], [1.923, 2.72, 3.846], [1.923, 8.159, 3.846], [5.77, 2.72, 3.846], [5.77, 8.159, 3.846], [1.918, 1.375, 5.78], [1.924, 6.785, 5.774], [5.769, 1.369, 5.771], [5.764, 6.787, 5.773], [3.842, 5.441, 5.779], [3.841, -0.002, 5.768], [-0.004, 5.444, 5.775], [0.001, -0.011, 5.766], [0.018, 9.414, 7.626], [5.747, 2.802, 7.652], [3.845, 9.445, 7.642], [1.911, 2.798, 7.674], [5.763, 8.09, 7.737], [7.677, 4.154, 7.748], [3.827, 4.161, 7.757], [1.944, 8.065, 7.75], [0.008, 0.02, 9.393], [5.773, 1.302, 9.425], [3.826, 0.005, 9.461], [1.934, 1.339, 9.492], [7.674, 5.48, 9.747], [5.726, 6.828, 9.774], [1.906, 6.826, 9.816], [3.856, 5.377, 9.829], [7.487, 9.82, 11.416], [6.057, 2.398, 11.436], [2.041, 2.51, 11.486], [3.65, 9.743, 11.478], [0.173, 3.876, 11.478], [5.62, 8.441, 11.55], [4.049, 3.687, 11.615], [1.717, 8.439, 11.635], [6.943, 0.69, 12.968], [3.391, 0.341, 13.284], [3.933, 4.788, 13.587], [1.856, 7.433, 13.682], [1.383, 1.753, 13.674], [0.182, 4.268, 13.717], [5.639, 7.888, 13.755], [6.034, 5.597, 14.343], [3.563, 8.991, 14.412], [2.242, 3.905, 15.017], [7.58, 7.611, 15.116], [4.84, 0.163, 15.222], [4.653, 4.305, 16.029], [7.248, 0.703, 16.004], [2.121, 7.959, 16.214], [1.576, 1.932, 16.251], [6.663, 5.623, 16.663], [4.107, 9.234, 16.747], [2.742, 5.693, 16.791], [5.348, 2.061, 16.609], [0.175, 9.389, 16.757], [6.032, 7.88, 17.374], [0.884, 4.17, 17.268], [3.367, 0.698, 17.302], [2.182, 9.426, 18.313], [4.788, 5.741, 18.274], [7.34, 2.146, 18.194], [2.357, 5.319, 19.15], [4.926, 1.71, 19.059], [7.475, 8.977, 19.177], [5.484, 7.667, 19.756], [0.37, 4.011, 19.664], [2.918, 0.454, 19.692], [1.69, 7.564, 19.904], [4.288, 3.915, 19.876], [6.825, 0.328, 19.858], [3.585, 9.031, 20.478], [6.18, 5.374, 20.458], [1.027, 1.768, 20.432], [4.791, 0.289, 21.339], [7.345, 7.546, 21.392], [2.242, 3.916, 21.351], [2.066, 7.973, 22.276], [4.661, 4.33, 22.249], [7.227, 0.692, 22.248], [4.082, 9.249, 22.858], [6.659, 5.63, 22.849], [1.542, 1.987, 22.82], [2.735, 5.746, 23.008], [5.311, 2.089, 22.976], [0.141, 9.351, 23.055], [5.964, 7.9, 23.659], [0.871, 4.268, 23.554], [3.42, 0.639, 23.572], [2.169, 9.393, 24.456], [4.759, 5.757, 24.452], [7.362, 2.096, 24.458], [2.35, 5.376, 25.394], [4.959, 1.71, 25.323], [7.516, 8.921, 25.478], [5.524, 7.677, 26.084], [0.396, 3.986, 25.93], [2.928, 0.385, 26.012]]}, "structure_relaxed_in_r2scan": {"lattice_angstrom": [[7.693, 0.0, 0.0], [0.0, 10.879, 0.0], [-2.769, 2.962, 42.791]], "species": ["Se", "Se", "Se", "Cu", "Cu", "Cu", "Cu", "Cu", "Cu", "Cu", "Cu", "Cu", "Se", "Se", "Se", "Se", "Se", "Se", "Si", "Si", "Si", "Si", "Si", "Si", "Si", "Si", "Si", "Si", "Si", "Si", "Si", "Si", "Si", "Si", "Si", "Si", "Si", "Si", "Si", "Si", "Si", "Si", "Si", "Si", "Si", "Si", "Si", "Si", "Si", "Si", "Si", "Si", "Si", "Si", "Si", "Si", "Si", "Si", "Si", "Si", "Si", "Si", "Si", "Si", "Si", "Si", "Si", "Si", "Si", "Si", "Si", "Si", "Si", "Si", "Si", "Si", "Si", "Si", "Si", "Si", "Si", "Si", "Si", "Si", "Si", "Si", "Si", "Si", "Si", "Si", "Si", "Si", "Si", "Si", "Si", "Si", "Si", "Si", "Si", "Si", "Si", "Si", "Si", "Si", "Si", "Si", "Si", "Si", "Si", "Si", "Si", "Si", "Si", "Si", "Si", "Si", "Si", "Si", "Si", "Si", "Si", "Si", "Se", "Se", "Se", "Se", "Cu", "Se", "Se", "Cu", "Cu", "Cu", "Cu", "Cu", "Cu", "Cu", "Cu", "Se", "Se", "Se", "Se", "Se", "Se", "Cu", "Cu", "Cu", "Cu", "Cu", "Cu", "Cu", "Cu", "Cu", "Se", "Se", "Se", "Se", "Se", "Se", "Cu", "Cu", "Cu", "Cu", "Cu", "Cu", "Cu", "Cu", "Cu", "Se", "Se", "Se", "Se", "Se", "Se", "Cu", "Cu", "Cu", "Cu", "Cu", "Cu", "Cu", "Cu", "Cu", "Se", "Se", "Se"], "cartesian_positions_angstrom": [[7.072, 0.966, -16.739], [1.953, 8.215, -16.652], [4.49, 4.632, -16.541], [6.414, 6.102, -16.255], [1.268, 2.414, -16.274], [3.855, 9.633, -16.058], [7.565, 8.241, -15.334], [5.056, 0.863, -15.265], [2.473, 4.424, -15.055], [1.903, 9.313, -14.513], [-0.018, 1.387, -14.369], [5.246, 4.951, -14.312], [5.731, 2.636, -13.777], [2.073, 2.386, -13.791], [7.496, 9.984, -13.641], [3.804, 10.345, -13.603], [3.016, 6.042, -13.032], [6.846, 6.158, -12.988], [4.11, 9.213, -11.635], [1.686, 3.04, -11.623], [5.522, 3.036, -11.541], [0.24, 9.19, -11.528], [2.226, 7.849, -11.491], [6.05, 7.834, -11.428], [7.415, 4.388, -11.409], [3.559, 4.389, -11.396], [1.922, 1.379, -9.853], [3.88, 10.824, -9.824], [5.757, 1.368, -9.812], [0.035, 10.853, -9.795], [1.943, 6.808, -9.431], [5.773, 6.77, -9.4], [0.009, 5.485, -9.404], [3.829, 5.477, -9.387], [1.946, 2.62, -7.777], [5.792, 2.633, -7.762], [3.836, 9.617, -7.749], [7.682, 9.614, -7.743], [5.756, 8.264, -7.638], [1.913, 8.269, -7.639], [0.029, 3.981, -7.647], [3.862, 3.976, -7.635], [5.772, 6.809, -5.774], [5.774, 1.358, -5.777], [1.925, 6.81, -5.776], [1.927, 1.356, -5.782], [0.001, 0.013, -5.769], [0.006, 5.425, -5.773], [3.849, 0.014, -5.772], [3.85, 5.427, -5.77], [0.0, 9.519, -3.846], [0.0, 4.08, -3.846], [3.846, 9.519, -3.846], [3.846, 4.08, -3.846], [1.923, 2.72, -3.846], [1.923, 8.159, -3.846], [5.77, 2.72, -3.846], [5.77, 8.159, -3.846], [1.923, 1.36, -1.923], [1.923, 6.8, -1.923], [5.77, 1.36, -1.923], [5.77, 6.8, -1.923], [3.846, 5.44, -1.923], [3.846, 0.0, -1.923], [0.0, 5.44, -1.923], [0.0, 0.0, -1.923], [3.846, 4.08, 0.0], [3.846, 9.519, 0.0], [0.0, 4.08, 0.0], [0.0, 9.519, 0.0], [5.77, 8.159, 0.0], [5.77, 2.72, 0.0], [1.923, 8.159, 0.0], [1.923, 2.72, 0.0], [5.77, 6.8, 1.923], [5.77, 1.36, 1.923], [1.923, 6.8, 1.923], [1.923, 1.36, 1.923], [0.0, 0.0, 1.923], [0.0, 5.44, 1.923], [3.846, 0.0, 1.923], [3.846, 5.44, 1.923], [0.0, 9.519, 3.846], [0.0, 4.08, 3.846], [3.846, 9.519, 3.846], [3.846, 4.08, 3.846], [1.923, 2.72, 3.846], [1.923, 8.159, 3.846], [5.77, 2.72, 3.846], [5.77, 8.159, 3.846], [1.92, 1.378, 5.784], [1.928, 6.786, 5.773], [5.769, 1.371, 5.773], [5.768, 6.789, 5.772], [3.846, 5.44, 5.778], [3.843, -0.001, 5.769], [0.0, 5.442, 5.774], [0.004, -0.011, 5.769], [0.024, 9.409, 7.627], [5.753, 2.806, 7.652], [3.85, 9.447, 7.643], [1.914, 2.798, 7.682], [5.765, 8.093, 7.733], [7.681, 4.156, 7.748], [3.831, 4.159, 7.76], [1.952, 8.067, 7.749], [0.018, 0.02, 9.39], [5.782, 1.304, 9.419], [3.836, 0.009, 9.459], [1.943, 1.341, 9.499], [7.684, 5.485, 9.742], [5.728, 6.824, 9.761], [1.916, 6.832, 9.811], [3.864, 5.37, 9.833], [7.5, 9.814, 11.407], [6.072, 2.409, 11.423], [2.05, 2.511, 11.502], [3.666, 9.743, 11.475], [0.19, 3.886, 11.459], [5.635, 8.434, 11.525], [4.059, 3.696, 11.617], [1.733, 8.436, 11.626], [6.951, 0.684, 12.968], [3.394, 0.312, 13.31], [3.93, 4.8, 13.613], [1.827, 7.44, 13.692], [1.394, 1.781, 13.687], [0.19, 4.278, 13.708], [5.621, 7.887, 13.753], [6.042, 5.621, 14.353], [3.551, 8.96, 14.433], [2.238, 3.885, 15.011], [7.554, 7.628, 15.115], [4.858, 0.151, 15.241], [4.651, 4.29, 16.021], [7.251, 0.69, 16.045], [2.111, 7.947, 16.244], [1.577, 1.925, 16.283], [6.638, 5.587, 16.691], [4.107, 9.223, 16.762], [2.731, 5.682, 16.8], [5.337, 2.054, 16.626], [0.165, 9.367, 16.774], [6.031, 7.843, 17.365], [0.895, 4.151, 17.262], [3.379, 0.67, 17.307], [2.188, 9.432, 18.333], [4.781, 5.753, 18.294], [7.354, 2.145, 18.205], [2.337, 5.326, 19.155], [4.919, 1.728, 19.062], [7.455, 8.98, 19.174], [5.467, 7.688, 19.768], [0.347, 4.027, 19.675], [2.903, 0.471, 19.702], [1.683, 7.573, 19.903], [4.286, 3.93, 19.877], [6.821, 0.333, 19.862], [3.567, 9.059, 20.475], [6.168, 5.411, 20.462], [1.011, 1.788, 20.432], [4.78, 0.282, 21.34], [7.332, 7.548, 21.392], [2.22, 3.916, 21.343], [2.063, 7.967, 22.272], [4.662, 4.32, 22.247], [7.224, 0.691, 22.248], [4.079, 9.238, 22.856], [6.663, 5.622, 22.846], [1.547, 1.983, 22.813], [2.74, 5.743, 22.989], [5.317, 2.093, 22.963], [0.142, 9.353, 23.04], [5.98, 7.896, 23.655], [0.88, 4.266, 23.556], [3.419, 0.629, 23.56], [2.171, 9.381, 24.442], [4.767, 5.773, 24.442], [7.376, 2.109, 24.436], [2.351, 5.382, 25.38], [4.956, 1.708, 25.305], [7.514, 8.93, 25.479], [5.523, 7.67, 26.069], [0.402, 3.999, 25.922], [2.942, 0.404, 25.989]]}}], "notes_on_the_results": {"notes": ["the chemical potentials given are in the middle of the range that the two crystals allow; the search could add or remove atoms at those, as if from a reservoir, and the interface energy includes what that gained; had the two crystals been their only source, with pure elements left over, the same cells would give about 0.6 J/m², or less if those elements reacted in turn"]}, "run_times": ["structure search with the learned potential PET-MAD (185 atoms): 1,051 s on 16 vCPUs (AMD EPYC).", "r²SCAN relaxation in our DFT code (185 atoms): 313 s on 16 vCPUs (Intel Xeon).", "r²SCAN single point in our DFT code (185 atoms): 679 s on 60 vCPUs (AMD EPYC)."]}